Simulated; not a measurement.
{"formula": "PbAl2(SeO3)4", "space_group": "P1", "property": "electric field gradients and quadrupole couplings", "method": {"name": "r²SCAN", "program": "dft", "known_error": "In our tests on 74 crystals, 83 quadrupole couplings of various elements lay typically 10% from the measured ones, and within 25% four times in five, though small ones can be far off."}, "notes": ["The gradients are for atoms at rest. Vzz is the tensor's principal value of largest size. A coupling is the size of eQVzz/h, for the isotope's tabulated quadrupole moment Q (Stone, IAEA, INDC(NDS)-0833, 2021). A site's number counts its element's sites in the structure's order.", "Spin–orbit coupling is left out, which can move the gradients at and beside Pb. In our tests it moved some heavy elements' by next to nothing, and Bi's in Bi₂Se₃ by over half.", "We haven't compared a gradient at Pb with measurement, so the known error doesn't cover it.", "The remaining notes are on the crystal's structure and ground state.", "The gap in r²SCAN is typically 20 to 30% too narrow, by our tests.", "With spin–orbit coupling a gap in r²SCAN is usually too narrow, so it needn't be nearer the real one than the gap without."], "caution": "Some of these results are doubtful; see the notes after them.", "structure": {"cell": {"a": 5.118, "b": 6.633, "c": 7.56, "alpha": 93.7, "beta": 91.05, "gamma": 94.69}, "sites": [["Pb", "1a", -0.0053, -0.0006, 0.0008], ["Al", "1a", 0.0765, 0.9873, 0.4883], ["Al", "1a", 0.5768, 0.4879, 0.9863], ["Se", "1a", 0.0647, 0.4347, 0.7331], ["Se", "1a", 0.0938, 0.5408, 0.2418], ["Se", "1a", 0.56, 0.7785, 0.6519], ["Se", "1a", 0.5838, 0.1944, 0.3239], ["O", "1a", 0.0666, 0.7081, 0.4154], ["O", "1a", 0.0871, 0.2677, 0.5576], ["O", "1a", 0.2518, 0.343, 0.8977], ["O", "1a", 0.2877, 0.0595, 0.2912], ["O", "1a", 0.3663, 0.9707, 0.6401], ["O", "1a", 0.4072, 0.6001, 0.1827], ["O", "1a", 0.524, 0.7317, 0.871], ["O", "1a", 0.6435, 0.2468, 0.1074], ["O", "1a", 0.7555, 0.3666, 0.798], ["O", "1a", 0.7861, 0.0041, 0.33], ["O", "1a", 0.8593, 0.9142, 0.6775], ["O", "1a", 0.9074, 0.6347, 0.0761]], "relaxed_in": "r²SCAN", "starting_structure": "a guess, made by putting other elements into another crystal's structure, and relaxing or resizing it with learned potentials"}, "values": {"sites": {"Pb": {"Vzz_1e21_V_per_m2": 14.2, "asymmetry": 0.22}, "Al1": {"Vzz_1e21_V_per_m2": 0.37, "asymmetry": 0.8, "Vzz_axis": "at 84° to its shortest bond (to O)", "isotope": "27Al", "quadrupole_coupling_size_MHz": 1.3, "highest_NQR_line_MHz": 0.356}, "Al2": {"Vzz_1e21_V_per_m2": -1.33, "asymmetry": 0.2, "Vzz_axis": "towards a neighbouring O", "isotope": "27Al", "quadrupole_coupling_size_MHz": 4.7, "highest_NQR_line_MHz": 1.4}, "Se1": {"Vzz_1e21_V_per_m2": -36.3, "asymmetry": 0.12}, "Se2": {"Vzz_1e21_V_per_m2": -36.7, "asymmetry": 0.16}, "Se3": {"Vzz_1e21_V_per_m2": -34.4, "asymmetry": 0.12}, "Se4": {"Vzz_1e21_V_per_m2": -34.8, "asymmetry": 0.07}, "O1": {"Vzz_1e21_V_per_m2": 14.7, "asymmetry": 0.08, "isotope": "17O", "quadrupole_coupling_size_MHz": 9.09, "highest_NQR_line_MHz": 2.72}, "O2": {"Vzz_1e21_V_per_m2": 14.6, "asymmetry": 0.06, "isotope": "17O", "quadrupole_coupling_size_MHz": 9.04, "highest_NQR_line_MHz": 2.71}, "O3": {"Vzz_1e21_V_per_m2": 13.3, "asymmetry": 0.44, "isotope": "17O", "quadrupole_coupling_size_MHz": 8.25, "highest_NQR_line_MHz": 2.39}, "O4": {"Vzz_1e21_V_per_m2": 14.2, "asymmetry": 0.39, "isotope": "17O", "quadrupole_coupling_size_MHz": 8.76, "highest_NQR_line_MHz": 2.55}, "O5": {"Vzz_1e21_V_per_m2": 14.4, "asymmetry": 0.05, "isotope": "17O", "quadrupole_coupling_size_MHz": 8.94, "highest_NQR_line_MHz": 2.68}, "O6": {"Vzz_1e21_V_per_m2": 14.4, "asymmetry": 0.14, "isotope": "17O", "quadrupole_coupling_size_MHz": 8.91, "highest_NQR_line_MHz": 2.66}, "O7": {"Vzz_1e21_V_per_m2": 14.1, "asymmetry": 0.16, "isotope": "17O", "quadrupole_coupling_size_MHz": 8.73, "highest_NQR_line_MHz": 2.61}, "O8": {"Vzz_1e21_V_per_m2": 14.0, "asymmetry": 0.33, "isotope": "17O", "quadrupole_coupling_size_MHz": 8.65, "highest_NQR_line_MHz": 2.54}, "O9": {"Vzz_1e21_V_per_m2": 14.3, "asymmetry": 0.06, "isotope": "17O", "quadrupole_coupling_size_MHz": 8.87, "highest_NQR_line_MHz": 2.66}, "O10": {"Vzz_1e21_V_per_m2": 14.2, "asymmetry": 0.19, "isotope": "17O", "quadrupole_coupling_size_MHz": 8.77, "highest_NQR_line_MHz": 2.61}, "O11": {"Vzz_1e21_V_per_m2": 13.9, "asymmetry": 0.43, "isotope": "17O", "quadrupole_coupling_size_MHz": 8.58, "highest_NQR_line_MHz": 2.49}, "O12": {"Vzz_1e21_V_per_m2": 13.1, "asymmetry": 0.46, "isotope": "17O", "quadrupole_coupling_size_MHz": 8.13, "highest_NQR_line_MHz": 2.35}}}, "ground_state": {"method": "r²SCAN", "program": "dft", "energy_above_hull_meV_per_atom": 0, "magnetic_order": "none"}, "notes_on_the_results": {"notes": ["By Löwdin's projections, Al1's p orbital along the axis of Vzz holds 0.44 electrons, and the two across it 0.44 each on average; Al2's p orbital along the axis of Vzz holds 0.44 electrons, and the two across it 0.43 each on average. These counts move charge from anions to cations, so they compare only between sites with like neighbours, and to about 0.03 electron. In our tests an imbalance of under 0.2 electron followed the gradient poorly.", "Where the asymmetry is near 1, Vzz's sign and axis say little."]}, "run_times": {"this_property": ["r²SCAN single point with electric field gradients (19 atoms, 160 k-points): 14 s on 16 vCPUs (AMD EPYC).", "r²SCAN single point (19 atoms, 160 k-points): 21 s on 16 vCPUs (AMD EPYC).", "Together these used 9.3 vCPU-minutes."]}}